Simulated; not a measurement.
{"formula": "BaCuIn4", "space_group": "Pmma", "property": "relaxed structure and formation energy", "method": {"name": "r²SCAN", "program": "dft", "known_error": "On alloys and other crystals with few anions or none in our tests, it missed measured formation enthalpies by 0.05 eV per atom and volumes by 1.5% on average. Its competing phases and elements may have used any of our builds. Put on one zero, their energies agreed within 0.13 meV per atom in nine of ten, but about one magnetic run in fifty ended in another state."}, "notes": ["A learned potential took the relaxation's first steps, and DFT finished it. No distortion of lower symmetry was looked for, except any that an order of spins or orbitals brings, so the crystal may be unstable against one.", "The hull is built from a list of measured and predicted phases of these elements, in the same method. Most of those were relaxed by a learned potential and then loosely by DFT, which in a few left the potential's cell as it was.", "In our tests the cohesive energies of 22 transition metals missed by 0.4 eV per atom on average, and a compound carries its elements' errors in proportion.", "The states at the Fermi level are averaged over about 0.1 eV.", "A label such as In1 counts that element's sites, in the structure's order.", "The formation energy is relative to bcc Ba, fcc Cu and tetragonal In."], "structure": {"cell": {"a": 8.563, "b": 4.405, "c": 8.472}, "sites": [["Ba", "2e", 0.25, 0, 0.4042], ["Cu", "2e", 0.25, 0, 0.825], ["In", "2a", 0, 0, 0], ["In", "2f", 0.25, 0.5, 0.0646], ["In", "4j", 0.0717, 0.5, 0.722]], "relaxed_in": "r²SCAN", "before_relaxation": {"source": "a calculated one from the Alexandria database", "space_group": "Pmma", "cell": {"a": 8.62, "b": 4.512, "c": 8.448}, "sites": [["Ba", "2e", 0.25, 0, 0.3999], ["Cu", "2e", 0.25, 0, 0.8137], ["In", "2a", 0, 0, 0], ["In", "2f", 0.25, 0.5, 0.0647], ["In", "4j", 0.0693, 0.5, 0.7147]]}}, "values": {"formation_energy_eV_per_atom": -0.316, "energy_above_hull_meV_per_atom": 111, "cohesive_energy_eV_per_atom": 2.9, "band_gap_eV": 0.0, "states_at_fermi_level_per_eV_per_atom": 0.33, "unenhanced_sommerfeld_coefficient_mJ_per_K2_per_mol_of_atoms": 0.77, "density_g_per_cm3": 6.86, "volume_Å3_per_atom": 26.63, "magnetic_order": "none", "dimensions_of_bonding": 3, "is_polar": false, "nearest_neighbours_Å": {"Cu–In": 2.6, "Ba–Cu": 3.57}, "neighbours": {"Ba": "1 Cu at 3.57 Å and 12 In at 3.62 to 4.04 Å", "Cu": "8 In (2 at 2.60, 4 at 2.82 and 2 at 3.00 Å) and 1 Ba at 3.57 Å", "In1": "2 Cu at 2.60 Å (180° apart), 8 In (4 at 3.12 and 4 at 3.28 Å) and 2 Ba at 4.04 Å", "In2": "2 Cu at 3.00 Å, 8 In (4 at 3.12, 2 at 3.28 and 2 at 3.30 Å) and 2 Ba at 3.62 Å [distorted cuboctahedron]", "In3": "2 Cu at 2.82 Å, 5 In (1 at 3.05, 3 at 3.28 and 1 at 3.30 Å) and 4 Ba (2 at 3.69 and 2 at 3.80 Å)"}, "lowest_mixture_of_other_formulas": [{"formula": "BaIn4", "space_group": "I4/mmm", "share_of_atoms": 0.833, "formation_energy_eV_per_atom": -0.513, "structure_is_from": "the Materials Project"}, {"formula": "Cu", "share_of_atoms": 0.167}], "energy_above_that_mixture_meV_per_atom": 111}, "notes_on_the_results": {"notes": ["Another structure of this formula, one from Alexandria in space group Cmcm, lies 33 meV per atom below the crystal. That structure has a formation energy of −0.349 eV per atom and 25.7 Å³ per atom, and is listed with 12 atoms in its primitive cell. On its own mesh of k-points, that structure's gap is zero in r²SCAN.", "No moments survive from a start with parallel spins."]}, "run_times": {"relaxation_and_ground_state": ["The learned potential PET-MAD, first guess at the structure, which DFT may not use (12 atoms): 22 s on 4 vCPUs (AMD EPYC).", "r²SCAN single point, 4 runs (12 atoms): from 9 s (108 k-points, light settings) to 57 s (256 k-points) on 4 vCPUs (Intel Xeon), summing to 99 s.", "r²SCAN relaxation, 2 runs (12 atoms, 5 steps): 14 s (108 k-points) and 25 s (256 k-points) on 16 vCPUs (Intel Xeon).", "r²SCAN single point with band energies (12 atoms, 160 k-points, bands at 145 k-points): 28 s on 16 vCPUs (Intel Xeon).", "Together these used 26 vCPU-minutes."]}}